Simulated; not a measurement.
{"formula": "Ni(NH2SO3)2·4H2O", "space_group": "P-1", "property": "Bader charges", "method": {"name": "r²SCAN+U+rVV10 (U = 2.4 eV on Ni), with Bader's analysis of the density", "program": "our DFT code", "known_error": "In our tests on over 100 crystals, our DFT code's and VASP's mean charges of an element differed by 0.01 e in the median, and by about 0.3 e at most, in perchlorates, where our DFT code's match a calculation with all the electrons."}, "notes": ["Sites are numbered by element in the order of the structure's list, and are given only where an element's atoms differ by 0.05 e or more.", "A Bader charge is not an oxidation state: in a salt it's usually smaller, and in an alloy it also counts how the atoms share the space.", "Our own script averages the atoms' charges, and gives any maximum of the density on a bond between two like atoms of a non-metal or metalloid to those atoms.", "The remaining notes are on the crystal's structure and ground state.", "In our tests on oxides of divalent Mn or Ni, the gap in r²SCAN with a U was mostly too narrow, by up to 1.8 eV.", "r²SCAN+U+rVV10 can choose the wrong magnetic order, or give one to a crystal that really has none."], "caution": "The crystal's structure or ground state is in some doubt; see the notes after the results.", "structure": {"cell": {"a": 6.462, "b": 6.575, "c": 6.648, "alpha": 88.75, "beta": 66.87, "gamma": 67.61}, "sites": [["N", "2i", 0.3038, 0.702, 0.8062], ["H", "2i", 0.1634, 0.8279, 0.3002], ["H", "2i", 0.1956, 0.0512, 0.2907], ["H", "2i", 0.2775, 0.6725, 0.6686], ["H", "2i", 0.247, 0.1835, 0.6938], ["H", "2i", 0.2736, 0.5857, 0.9061], ["H", "2i", 0.2576, 0.2362, 0.9196], ["Ni", "1a", 0, 0, 0], ["S", "2i", 0.396, 0.3508, 0.2752], ["O", "2i", 0.1088, 0.9746, 0.2551], ["O", "2i", 0.1543, 0.2154, 0.8545], ["O", "2i", 0.2557, 0.5709, 0.4096], ["O", "2i", 0.369, 0.3419, 0.069], ["O", "2i", 0.3586, 0.1725, 0.399]], "relaxed_in": "r²SCAN+U+rVV10 (U = 2.4 eV on Ni)", "starting_structure": "a calculated one from the Open Quantum Materials Database"}, "values": {"mean_charges_e": {"N": -1.33, "H": 0.59, "Ni": 1.37, "S": 3.85, "O": -1.35}, "charges_of_unlike_sites_e": {"H1": 0.64, "H2": 0.64, "H3": 0.48, "H4": 0.65, "H5": 0.48, "H6": 0.64, "O1": -1.24, "O2": -1.25, "O3": -1.41, "O4": -1.42, "O5": -1.41}, "mean_basin_volumes_Å3": {"N": 13.0, "H": 2.1, "Ni": 9.1, "S": 4.0, "O": 16.8}}, "ground_state": {"method": "r²SCAN+U+rVV10", "program": "our DFT code", "energy_above_hull_meV_per_atom": 60, "magnetic_order": "ferromagnetic", "kind_of_order_is_decided_in_this_method": false}, "notes_on_the_results": {"notes": ["The remaining notes are on the crystal's structure and ground state.", "The magnetic order is undecided, since the lowest states are too close to rank with confidence.", "The gap depends on the order: in r²SCAN+U+rVV10 and on the same k-points, another state, with opposed spins and no net moment, has a gap that is 0.05 eV wider."]}, "run_times": {"this_property": ["Our DFT code, r²SCAN+U+rVV10 single point with Bader charges (27 atoms, 180 k-points, spin-polarised): 80 s on 16 vCPUs (Intel Xeon)."]}}